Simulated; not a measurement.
{"formula": "CaRhSb2", "space_group": "R3m", "property": "optical response and colour of a metal", "method": {"name": "r²SCAN+rVV10", "program": "dft", "known_error": "In our tests on 21 metals, its reflectance near 633 nm missed the measured one by 4 percentage points in the median, but by 19 to 28 in copper, TiN and AuAl₂, and in an earlier test by 38 in VN."}, "notes": ["The spectrum is that of independent particles, without local fields or spin–orbit coupling. The free electrons' damping isn't calculated, but taken as 0.1 eV. The transitions between bands are smeared by 0.1 eV, and their lifetimes, which would smooth peaks and dips, are left out.", "A reflectance is a flat surface's at normal incidence, and the colour is that of its mirror reflection in daylight. They and ε are means over polarisations. The film is free-standing and has that mean ε, and the sunlight is AM1.5G. The sphere is far smaller than the wavelength, and a value for a range is a mean over photon energy. The dip is the lowest clear local minimum from 390 to 750 nm, and its place is only rough.", "The lowest plasmon is taken as the first energy at which ε₁ rises through zero with an ε₂ under 2, or under 5 if that zero is sharp. The strongest peak of energy loss can lie far higher. Over 8 eV ε₁ often grazes zero, so the plasmon can be many eV wide, and another zero could have counted. Its energy hasn't been tested against measurement."], "values": {"unscreened_plasma_energy_of_free_electrons_eV": 3.52, "least_unscreened_plasma_energy_over_polarisations_eV": 2.68, "polarisation_of_plasmon_and_onset": "across c", "lowest_plasmon_eV": 15.67, "interband_onset_eV": null, "reflectance_percent": {"450 nm": 50, "550 nm": 42, "633 nm": 46, "650 nm": 47}, "permittivity_at_633_nm": {"ε1": 1.7, "ε2": 14}, "dip_in_reflectance": {"wavelength_nm": 560, "reflectance_percent": 42}, "interband_ε2": {"0.5 eV": 22, "0.75 eV": 14, "1 eV": 16, "1.25 eV": 20, "1.5 eV": 23, "2 eV": 14, "3 eV": 9.1, "5 eV": 8.3}, "colour_CIELAB": {"L*": 72, "a*": 2, "b*": -6, "C*": 6}, "sunlight_absorbed_by_an_opaque_piece_percent": 51, "daylight_through_a_10_nm_film_percent": 31, "width_of_hyperbolic_range_eV": 0.0, "absorption_of_a_small_sphere_in_water_um2_per_um3": {"400 to 700 nm": 18, "700 to 1350 nm": 5.6}, "mean_interband_ε2_from_800_to_2500_nm": 18}, "structure": {"cell": {"a": 4.248, "c": 18.69}, "sites": [["Ca", "3a", 0, 0, 0], ["Rh", "3a", 0, 0, 0.176], ["Sb", "3a", 0, 0, 0.5635], ["Sb", "3a", 0, 0, 0.78]], "relaxed_in": "r²SCAN+rVV10", "starting_structure": "a calculated one from the Alexandria database"}, "ground_state": {"method": "r²SCAN+rVV10", "program": "dft", "energy_above_hull_meV_per_atom": 116, "magnetic_order": "none"}, "notes_on_the_results": {"notes": ["The free electrons' plasma energy is 3.52 eV (3.9 across c and 2.7 along c). The plasmon is given for light polarised across c, where the crystal conducts best. That polarisation's ε₁ first rises through zero at 0.80 eV, but with an ε₂ of 15 that is too damped to count as a plasmon. The lowest zero that is sharp, or has little loss, is the plasmon at 15.67 eV. By axis, the lowest plasmons are: none under 8 eV (a zero at 0.80 eV is too damped) across c and 3.25 eV (a zero at 0.38 eV is too damped) along c.", "Up to 8 eV, the mean ε₂ of the transitions between bands has local peaks of 22 at 0.5 eV, 24 at 1.4 eV, 17 at 2.5 eV and 9.9 at 5.3 eV. For light polarised across c, the ε₂ of the transitions between bands is already over 1 at 0.3 eV, the lowest energy that is looked at, so no onset is given. A clear window, in which it stays under 1 just above the plasmon, is looked for only where the plasmon lies under 5 eV.", "At 633 nm, depending on the polarisation, it reflects 47% across c and 44% along c, a contrast of 4 points by the unrounded values.", "Between 0.5 and 5 eV, a small sphere of it in water absorbs with its most prominent peak at 3.12 eV, where its cross-section for each volume is 43 μm² per μm³ and ε is −2.7 + 5.0i for the polarisation that absorbs most. The sphere's plasmon needs ε₁ near −3.5 and a small ε₂.", "From 4.14 eV to 4.42 eV, ε₁ is negative for one polarisation and positive for another, and that is the widest of several such stretches. But to count as hyperbolic it has to be larger in size than ε₂ in both, and no such range is 0.05 eV wide. Within that stretch it comes nearest at 4.28 eV, where ε is −0.43 + 8.0i across c and 5.2 + 9.6i along c."]}, "run_times": {"this_property": ["r²SCAN+rVV10 single point with independent-particle optics (4 atoms, 700 k-points, 175-point k-mesh for the optics, 67 bands, k·p interpolation between the k-points): 84 s on 4 vCPUs (Intel Xeon)."]}}